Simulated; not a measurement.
{"formula": "ScPu2Br6", "space_group": "C2/m", "property": "relaxed structure and formation energy", "method": {"name": "r²SCAN+rVV10", "program": "dft", "known_error": "On compounds of Pa to Cm in our tests, with or without rVV10, it missed over 50 measured formation enthalpies by 0.07 to 0.08 eV per atom and 147 volumes by 2.2% on average."}, "notes": ["The values with spin–orbit coupling rest on a further run, with no atom moved and the spins started along c. All the others leave it out. With Pa to Cm we haven't tested the coupling's effect on the formation energy against measurement, and it can differ much between functionals and between programs.", "The hull is built from a list of measured and predicted phases of these elements, in the same method. Most of those were relaxed by a learned potential and then loosely by DFT, which in a few left the potential's cell as it was.", "In our tests the cohesive energies of 22 transition metals missed by 0.4 eV per atom on average, and a compound carries its elements' errors in proportion.", "In our tests the cohesive energies of Th to Cm missed by up to 1 eV per atom.", "The density takes Pu's mass number as 244.", "A label such as Br1 counts that element's sites, in the structure's order.", "Our list of phases has no other structure of this formula, so none was compared.", "A partly filled 5f shell has several states in r²SCAN, and a calculation can end in one that is up to 0.1 eV per atom above the lowest, with another gap and another ranking of the magnetic orders.", "The moments on plutonium are the spins alone, without the orbital moment, which opposes the spin and is usually as large or larger. The real moments on plutonium, and their order, may be quite different, or they may vanish. With five 5f electrons plutonium's real moment is about 1 μB at most, and with six it is zero, so a larger spin here doesn't mean a larger real moment.", "Plutonium has no stable isotope, so this crystal is radioactive.", "Its two gaps alone don't show whether spin–orbit coupling has inverted the bands.", "r²SCAN+rVV10 can choose the wrong magnetic order, or give one to a crystal that really has none."], "structure": {"cell": {"a": 15.419, "b": 3.852, "c": 9.602, "beta": 107.79}, "sites": [["Sc", "2a", 0, 0, 0], ["Pu", "4i", 0.3224, 0, 0.6463], ["Br", "4i", 0.0215, 0, 0.2916], ["Br", "4i", 0.3202, 0, 0.337], ["Br", "4i", 0.3703, 0, 0.9754]], "relaxed_in": "r²SCAN+rVV10", "before_relaxation": {"source": "a calculated one from the Alexandria database", "space_group": "C2/m", "cell": {"a": 15.855, "b": 3.969, "c": 10.244, "beta": 111.11}, "sites": [["Sc", "2a", 0, 0, 0], ["Pu", "4i", 0.331, 0, 0.6615], ["Br", "4i", 0.0201, 0, 0.2775], ["Br", "4i", 0.3126, 0, 0.3642], ["Br", "4i", 0.3724, 0, 0.9697]]}}, "values": {"formation_energy_eV_per_atom": -1.771, "energy_above_hull_meV_per_atom": 42, "cohesive_energy_eV_per_atom": 4.05, "band_gap_eV": 0.11, "gap_is_direct": false, "least_direct_gap_eV": 0.17, "density_g_per_cm3": 6.19, "volume_Å3_per_atom": 30.16, "magnetic_order": "ferromagnetic", "kind_of_order_is_decided_in_this_method": true, "net_moment_μB_per_formula_unit": 13.0, "formation_energy_with_spin_orbit_eV_per_atom": -1.725, "band_gap_with_spin_orbit_eV": 0.09, "dimensions_of_bonding": 2, "is_polar": false, "nearest_neighbours_Å": {"Sc–Br": 2.72, "Pu–Br": 2.96}, "neighbours": {"Sc": "6 Br (2 at 2.72 and 4 at 2.73 Å) [ScBr₆ octahedron, angles 87 to 93°]", "Pu": "6 Br (3 at 2.96, 2 at 3.00 and 1 at 3.02 Å) and 2 Pu at 3.57 Å [PuBr₆ octahedron, angles 80 to 106°]", "Br1": "1 Sc at 2.72 Å and 2 Pu at 3.00 Å", "Br2": "3 Pu at 2.96 Å", "Br3": "2 Sc at 2.73 Å (90° apart) and 1 Pu at 3.02 Å"}, "shortest_distances_of_other_pairs_Å": {"Sc–Sc": 3.85}, "lowest_mixture_of_other_formulas": [{"formula": "Pu3Br7", "space_group": "P6_3mc", "share_of_atoms": 0.741, "formation_energy_eV_per_atom": -1.907, "structure_is_from": "Alexandria"}, {"formula": "Sc2Br3", "space_group": "C2/m", "share_of_atoms": 0.247, "formation_energy_eV_per_atom": -1.622, "structure_is_from": "Alexandria"}, {"formula": "Sc", "share_of_atoms": 0.012}], "energy_above_that_mixture_meV_per_atom": 42}, "notes_on_the_results": {"notes": ["DFT reaches this structure both by itself and after a learned potential has taken the relaxation's first steps. No distortion of lower symmetry was looked for, except any that an order of spins or orbitals brings, so the crystal may be unstable against one.", "Through its 6 Br, Sc shares edges with 2 Sc and 4 Pu. Through its 6 Br, Pu shares edges with 2 Sc and 4 Pu.", "The strongest bonds, judged by their lengths, form layers, and the shortest contact between those is Br–Br at 3.78 Å.", "The formation energy is relative to hcp Sc (ferromagnetic in r²SCAN+rVV10, unlike the real metal; the moments lower that metal by about 40 meV per Sc atom), distorted δ-Pu (not its usual form, antiferromagnetic in r²SCAN+rVV10, unlike the real metal) and solid Br₂.", "The band gap is indirect, from a point near k = (0.5, 0.23, 0.33) to a point near k = (0, 0.47, 0.5). Both edges of the gap belong to the majority spin. The least direct gap within one spin lies at a point near k = (0, 0.43, 0.5). r²SCAN puts the filled 5f levels of plutonium too high and the empty ones too low, so the real gap may be much wider than r²SCAN's, as it was by 1.5 to 2 eV in our tests of three dioxides. Here k is in the reciprocal axes of the conventional cell."]}, "run_times": {"relaxation_and_ground_state": ["The learned potential PET-OMat, first guess at the structure, which DFT may not use (9 atoms): 12 s on 4 vCPUs (AMD EPYC).", "r²SCAN+rVV10 single point, 5 runs (9 atoms, spin-polarised): from 61 s to 2.5 min (both of those: 60 k-points, light settings) on 4 vCPUs (Intel Xeon), summing to 8.6 min.", "r²SCAN+rVV10 single point, 22 runs (spin-polarised): from 11 s (9 atoms, 80 k-points, light settings) to 3.4 min (18 atoms, 72 k-points, light settings) on 16 vCPUs, summing to 16 min.", "r²SCAN+rVV10 relaxation, 7 runs (spin-polarised): from 33 s (9 atoms, 36 k-points, 2 steps) to 5.1 min (9 atoms, 120 k-points, 11 steps) on 16 vCPUs, summing to 11 min.", "r²SCAN+rVV10 single point with band energies, 4 runs (9 atoms, spin-polarised): from 28 s (60 k-points, bands at 18 k-points) to 44 s (150 k-points, bands at 142 k-points) on 16 vCPUs (AMD EPYC), summing to 2.4 min.", "r²SCAN+rVV10+SOC single point with band energies, 2 runs (9 atoms, 60 k-points): 2.9 min (bands at 18 k-points) and 5.5 min (with a search for the band edges over many further k-points) on 16 vCPUs (AMD EPYC).", "Together these used 11 vCPU-hours."]}}